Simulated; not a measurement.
{"formula": "Ba2HfO4", "space_group": "I4/mmm", "property": "point defect", "of": {"defect": "interstitial Ba"}, "method": {"name": "r²SCAN supercell at one k-point, searched from several starting structures in PBEsol, relaxed in VASP, given its energies by single points in our DFT code, corrected for its size, and set against HSE06's band edges", "program": "VASP 6.6.1 for the supercells' structures, with our DFT code for their energies, our DFT code for the band edges and the permittivity, and pydefect 0.10.1 for the correction", "known_error": "This sort of defect wasn't checked systematically, but donors' levels deeper than 0.1 eV were 0.4 eV from measured ones on average, and anion vacancies' 0.6 eV; formation energies were 0.5 eV off for Schottky and Frenkel pairs, nearly all in halides, and a like calculation of neutral oxygen vacancies was 0.8 eV off. All those tests but the oxygen vacancies' had VASP's energies for the supercells, and not our DFT code's. The cells weren't relaxed again in our DFT code, which would usually change the energies only slightly."}, "notes": ["Charges from +2 to 0 were calculated, in a supercell of 63 atoms whose images lie 11.1 Å apart. There, at one mean-value k-point, away from Γ, VASP relaxed seven defect structures with PBEsol, and then, with r²SCAN, the best at each charge that the defect held. A relaxation stops, often at its first step in the second functional, once it is predicted to gain under 4 meV more in the first or 8 meV in the second, and that gain is counted. One that runs out of steps may have up to 50 meV left. The size correction (after Kumagai and Oba) uses a static permittivity of 19 to 34 by axis.", "Only its likeliest places were calculated, so a lower one may have been missed. Only the nearest neighbours are listed, so longer bonds may be left out. HSE06 often makes so wide a gap too narrow, by a few tenths of an eV or, in the widest, by over 2 eV, so levels may lie further from one edge or both than is given, and one just inside the true gap may be missed. The edges' error also passes into the formation energies of charged states, and of those with a shallow or localised carrier.", "The remaining notes are on the crystal's structure and ground state.", "The gap in r²SCAN is typically 20 to 30% too narrow, by our tests."], "caution": "Some of these results are doubtful; see the notes after them.", "values": {"host_band_gap_eV": 4.85, "stable_charges": null, "transition_levels": [{"charges": "+2/+1", "above_valence_band_eV": null, "below_conduction_band_eV": null}, {"charges": "+1/0", "above_valence_band_eV": null, "below_conduction_band_eV": null}], "formation_energy_with_fermi_level_at_valence_band_top_eV": {"+2": -2.95, "+1": null, "0": 6.02}, "formation_energy_with_fermi_level_in_mid_gap_eV": 1.91, "growth_for_these_energies": {"favours_the_defect": "most", "chemical_potentials_from_elements_at_0_K_eV": {"Ba": 0.0}, "in_equilibrium_with": ["elemental Ba"]}, "opposite_growth": {"chemical_potentials_from_elements_at_0_K_eV": {"Ba": -4.55}, "in_equilibrium_with": ["O₂ gas at 1000 K and 1 bar", "solid Ba₃Hf₂O₇ from the Materials Project"], "adds_to_formation_energy_eV": 4.55}, "unpaired_electrons": {"+2": 0, "+1": 1, "0": 0}}, "structure": {"cell": {"a": 4.166, "c": 13.482}, "sites": [["Ba", "4e", 0, 0, 0.3524], ["Hf", "2a", 0, 0, 0], ["O", "4c", 0, 0.5, 0], ["O", "4e", 0, 0, 0.1561]], "relaxed_in": "r²SCAN", "starting_structure": "a calculated one from the Materials Project"}, "ground_state": {"method": "r²SCAN", "program": "our DFT code", "energy_above_hull_meV_per_atom": 0, "magnetic_order": "none"}, "notes_on_the_results": {"notes": ["Aligned by the mean electrostatic potential, HSE06's valence-band top lies 0.73 eV below r²SCAN's, and its conduction-band bottom 0.28 eV above r²SCAN's, whose gap is 3.84 eV with the supercell's settings. These values leave out spin–orbit coupling, which hardly changes the ground state's gap. Unless it is said below, a deep level stays put while those edges move, so its depth changes by that edge's shift.", "The formation energies and levels are from single points in our DFT code with r²SCAN, at the same k-point, on the structures that VASP relaxed: the perfect cell's and the defect's at charges of +2, +1 and 0, and also as the trapped electron distorts it. The elements' energies are our DFT code's too, as the chemical potentials are. The structures, the spins, the orbitals that decide which states count and the relaxation that follows a capture are VASP's. So are r²SCAN's own gap and band edges above.", "The charges' crossing (+2/0) lies 4.48 eV above the valence-band top.", "At a charge of +2, it has 6 O at 2.56 to 3.02 Å and 4 Ba at 2.99 Å. At a charge of 0, it has 6 O at 2.73 to 2.95 Å and 4 Ba at 2.94 to 2.98 Å. At a charge of +1 the defect has the localised electron. 31% of its orbital is on one Ba, with 18% in all on two more Ba nearby. The first Ba's 6 bonds to O, of 2.56 to 3.02 Å, change by between −0.06 and +0.12 Å.", "The following capture's numbers are only for information, and aren't settled, since the energy of one of its two charges isn't. At a charge of +1 the defect can capture a hole from the valence-band top, which frees 4.26 eV. The atoms then move, by 1.6 amu^½ Å in mass-weighted distance, and give 0.68 eV to phonons, so the emission peaks at 3.57 eV. Of that relaxation, 0.40 eV is the correction for the cell's size, mostly for the ions' polarisation beyond it. The motion and its forces are only those within the cell. By the forces that set off that motion, the phonons' mean energy is 51 meV, and so the Huang–Rhys factor is 13. That makes the band 0.44 eV wide at half its height in the cold, and 0.51 eV at 300 K. The two states' parabolas cross 4.7 eV up, which is the classical barrier to capture without light. Any error in HSE06's gap passes into these energies.", "No run was made at a negative charge, since the search stops where PBEsol shows no level of the defect's own for more electrons, so such a state isn't ruled out.", "At a charge of +1 the electron is loosely trapped. In our tests such ones came out up to 1.1 eV deeper than in HSE06, so that charge's energy and levels aren't settled.", "These numbers aren't settled, and are only for information. The charges that came out stable are +2, +1 and 0. With the Fermi level at the valence-band top, the formation energy came out at 1.31 eV at a charge of +1. A localised carrier's energy is from an orbital of the distorted cell without it, and moves with its band edge from r²SCAN to HSE06. Counted from the valence-band top, the runs put the level (+2/+1) at 4.25 eV and the level (+1/0) at 4.71 eV.", "O₂ is taken as no richer than at 1000 K and 1 bar, and all else is at 0 K. With the Fermi level less than 1.47 eV above the valence-band top its energy is below zero, so it would form until it had pushed the Fermi level back."]}, "run_times": {"this_property": ["Our DFT code, r²SCAN single point, 6 runs: from 5 s (7 atoms, 72 k-points) to 64 s (64 atoms, 1 k-point, spin-polarised, charged cell) on 4 vCPUs, summing to 2.9 min.", "Our DFT code, HSE06 single point with band energies (7 atoms, 75 k-points, bands at 6 k-points): 46 s on 16 vCPUs (AMD EPYC).", "Our DFT code, r²SCAN single point with band energies, 2 runs (7 atoms, 147 k-points): 6 s (bands at 4 k-points) and 18 s (bands at 19 k-points) on 4 vCPUs.", "Our DFT code, r²SCAN DFPT Γ-point phonons, permittivity and Born charges with their ground state (7 atoms, 72 k-points, further k-points of its own for the field's response): 35 s on 4 vCPUs (AMD EPYC).", "pydefect, finite-size charge corrections, 12 runs: 2 to 3 s each on 4 vCPUs, summing to 27 s.", "Its runs, timed or not, include those on the perfect crystal, and any on an element, but not those behind its hull of competing phases."]}}